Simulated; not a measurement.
{"formula": "Na3Pb2NpSe6", "space_group": "C2/m", "property": "band gap", "method": {"name": "HSE06, without phonons or spin–orbit coupling", "program": "dft", "known_error": "In our tests HSE06 left no gap in two magnets that are measured to have one of about 1 eV or more."}, "notes": ["The calculation keeps the crystal's symmetry, so it could miss a gap that needs orbitals or charges to order, or atoms to pair.", "The remaining notes are on the crystal's structure and ground state.", "A partly filled 5f shell has several states in r²SCAN, and a calculation can end in one that is up to 0.1 eV per atom above the lowest, with another gap and another ranking of the magnetic orders.", "The ground state's moments on neptunium are the spins alone, without the orbital moments that spin–orbit coupling brings. The real moments on neptunium, and their order, may be quite different, or they may vanish.", "r²SCAN+rVV10 can give a metal moments that are too large, or that the real one lacks, and can choose the wrong order."], "caution": "The crystal's structure or ground state is in some doubt; see the notes after the results.", "structure": {"cell": {"a": 7.336, "b": 12.675, "c": 7.264, "beta": 109.79}, "sites": [["Na", "2a", 0, 0, 0], ["Na", "4g", 0, 0.3254, 0], ["Pb", "4h", 0, 0.1653, 0.5], ["Np", "2d", 0, 0.5, 0.5], ["Se", "4i", 0.2679, 0, 0.7395], ["Se", "8j", 0.2368, 0.3428, 0.7401]], "relaxed_in": "r²SCAN+rVV10", "starting_structure": "a calculated one from the Alexandria database"}, "values": {"band_gap_eV": 0.0}, "ground_state": {"method": "r²SCAN+rVV10", "program": "dft", "energy_above_hull_meV_per_atom": 15, "band_gap_eV": 0.0, "band_gap_with_spin_orbit_eV": 0.0, "magnetic_order": "ferromagnetic", "kind_of_order_is_decided_in_this_method": false}, "notes_on_the_results": {"notes": ["It isn't counted as a half-metal in HSE06: the minority spin has a gap of 2.57 eV, but the Fermi level lies at or beyond its lower edge.", "The remaining notes are on the crystal's structure and ground state.", "The magnetic order is undecided, since the states that were compared may fill their orbitals differently.", "The ground state's Fermi level lies about 0.4 eV below a gap of about 0.7 eV, with 1 hole between them for every 12 atoms. r²SCAN puts the filled 5f levels of neptunium too high and the empty ones too low, which can close a gap, and then makes its magnetic order unreliable."]}, "run_times": {"this_property": ["HSE06 single point with band energies (12 atoms, 60 k-points, bands at 14 k-points, spin-polarised): 69 min on 16 vCPUs (Intel Xeon).", "HSE06 single point with band energies, 2 runs (12 atoms, 60 k-points, bands at 14 k-points, spin-polarised): 12 to 18 min each on 32 vCPUs (Intel Xeon).", "PBEsol+U single point, 3 runs (12 atoms, 8 k-points, spin-polarised): 10 to 59 s each on 4 vCPUs, summing to 1.9 min.", "PBEsol+U search for the lowest filling of the orbitals (12 atoms, 8 k-points, spin-polarised, light settings): 3.8 min on 4 vCPUs (Intel Xeon).", "Together these used 35 vCPU-hours."]}}